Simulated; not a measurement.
{"formula": "Ba6Sb2AsSe", "space_group": "P2_1/c", "property": "electric field gradients and quadrupole couplings", "method": {"name": "r²SCAN+rVV10", "program": "dft", "known_error": "In our tests on 74 crystals, none a known magnet or with a U, 83 quadrupole couplings lay typically 10% from the measured ones, but small ones can be far off, and in four salts with nearly degenerate d orbitals Fe's Mössbauer splittings were mostly 1.6 to 3 times too large."}, "notes": ["The gradients are for atoms at rest. Vzz is the tensor's principal value of largest size. A coupling is the size of eQVzz/h, for the isotope's tabulated quadrupole moment Q (Stone, IAEA, INDC(NDS)-0833, 2021). A site's number counts its element's sites in the structure's order.", "Spin–orbit coupling is left out, which can move the gradients at and beside Sb. In our tests it moved some heavy elements' by next to nothing, and Bi's in Bi₂Se₃ by over half.", "At Ba1, Ba2, Ba3, Sb and Se, a coarser mesh of k-points may change the gradient by up to a quarter, or by 0.04 × 10²¹ V/m² where it is small.", "The gradients are those of the magnetic state, whose order, uneven filling of the orbitals or slight distortion can give a site a gradient or an asymmetry that the structure's symmetry forbids. Where it makes a site's atoms differ, the largest is given. An NQR line leaves out the hyperfine field of that order, which would split it."], "caution": "Some of these results are doubtful; see the notes after them.", "structure": {"cell": {"a": 8.01, "b": 9.13, "c": 14.176, "beta": 123.99}, "sites": [["Ba", "4e", 0.1081, 0.0546, 0.2485], ["Ba", "4e", 0.2411, 0.6921, 0.0672], ["Ba", "4e", 0.3917, 0.1845, 0.0688], ["Sb", "4e", 0.2942, 0.0988, 0.7485], ["As", "2a", 0, 0, 0], ["Se", "2d", 0.5, 0, 0.5]], "relaxed_in": "r²SCAN+rVV10", "starting_structure": "a calculated one from the Alexandria database"}, "values": {"sites": {"Ba1": {"Vzz_1e21_V_per_m2": 11.7, "asymmetry": 0.13, "isotope": "137Ba", "quadrupole_coupling_size_MHz": 66.7, "highest_NQR_line_MHz": 33.4}, "Ba2": {"Vzz_1e21_V_per_m2": -14.1, "asymmetry": 0.14, "isotope": "137Ba", "quadrupole_coupling_size_MHz": 80.6, "highest_NQR_line_MHz": 40.5}, "Ba3": {"Vzz_1e21_V_per_m2": -10.8, "asymmetry": 0.12, "isotope": "137Ba", "quadrupole_coupling_size_MHz": 61.5, "highest_NQR_line_MHz": 30.8}, "Sb": {"Vzz_1e21_V_per_m2": -5.96, "asymmetry": 0.91, "isotope": "121Sb", "quadrupole_coupling_size_MHz": 78.2, "highest_NQR_line_MHz": 21.0}, "As": {"Vzz_1e21_V_per_m2": 4.15, "asymmetry": 0.73, "Vzz_axis": "at 56° to its shortest bond (to Ba)", "isotope": "75As", "quadrupole_coupling_size_MHz": 31.2, "highest_NQR_line_MHz": 16.9}, "Se": {"Vzz_1e21_V_per_m2": -3.37, "asymmetry": 0.89}}}, "ground_state": {"method": "r²SCAN+rVV10", "program": "dft", "energy_above_hull_meV_per_atom": 87, "magnetic_order": "ferromagnetic", "kind_of_order_is_decided_in_this_method": false}, "notes_on_the_results": {"notes": ["By Löwdin's projections, As's p orbital along the axis of Vzz holds 1.32 electrons, and the two across it 1.36 each on average. These counts move charge from anions to cations, so they compare only between sites with like neighbours, and to about 0.03 electron. In our tests an imbalance of under 0.2 electron followed the gradient poorly.", "Where the asymmetry is near 1, Vzz's sign and axis say little.", "The remaining notes are on the crystal's structure and ground state.", "The magnetic order is undecided, since a rougher run with opposed spins, which are slight within the atomic spheres, ended near or below parallel spins and wasn't followed up. DFT often gives a metal weak moments that the real one lacks, so this one's may not be real."]}, "run_times": {"this_property": ["r²SCAN+rVV10 single point with electric field gradients, 2 runs (20 atoms, spin-polarised): 3.4 min (120 k-points) and 5.2 min (240 k-points) on 16 vCPUs (Intel Xeon).", "r²SCAN+rVV10 single point (20 atoms, 120 k-points, spin-polarised): 5.3 min on 16 vCPUs (Intel Xeon).", "Together these used 3.7 vCPU-hours."]}}